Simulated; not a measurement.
{"formula": "PbZnCoF6", "space_group": "P-31c", "property": "Bader charges", "method": {"name": "r²SCAN+U (U = 2.3 eV on Co), with Bader's analysis of the density", "program": "our DFT code", "known_error": "In our tests on over 100 crystals, our DFT code's and VASP's mean charges of an element differed by 0.01 e in the median, and by about 0.3 e at most, in perchlorates, where our DFT code's match a calculation with all the electrons."}, "notes": ["A Bader charge is not an oxidation state: in a salt it's usually smaller, and in an alloy it also counts how the atoms share the space.", "Our own script averages the atoms' charges, and gives any maximum of the density on a bond between two like atoms of a non-metal or metalloid to those atoms.", "The values leave out spin–orbit coupling.", "The remaining notes are on the crystal's structure and ground state.", "In our tests on five chlorides and bromides, the gap in r²SCAN with a U was up to 1.5 eV too narrow. We have tested no fluoride, whose gap may be several eV too narrow.", "With spin–orbit coupling a gap in r²SCAN+U is usually too narrow, so it needn't be nearer the real one than the gap without.", "r²SCAN+U can choose the wrong magnetic order, or give one to a crystal that really has none."], "caution": "The crystal's structure or ground state is in some doubt; see the notes after the results.", "values": {"mean_charges_e": {"Pb": 1.66, "Zn": 1.51, "Co": 1.54, "F": -0.79}, "mean_basin_volumes_Å3": {"Pb": 22.3, "Zn": 8.6, "Co": 9.2, "F": 15.0}}, "structure": {"cell": {"a": 5.378, "c": 10.43}, "sites": [["Pb", "2b", 0, 0, 0], ["Zn", "2c", "1/3", "2/3", 0.25], ["Co", "2d", "2/3", "1/3", 0.25], ["F", "12i", -0.0018, 0.3633, 0.6445]], "relaxed_in": "r²SCAN+U (U = 2.3 eV on Co)", "starting_structure": "a calculated one from the Alexandria database"}, "ground_state": {"method": "r²SCAN+U", "program": "our DFT code", "energy_above_hull_meV_per_atom": 19, "magnetic_order": "ferromagnetic", "kind_of_order_is_decided_in_this_method": false}, "notes_on_the_results": {"notes": ["The remaining notes are on the crystal's structure and ground state.", "The magnetic order is undecided, since the lowest states are too close to rank with confidence.", "The gap depends on the order: in r²SCAN+U and on the same k-points, another state, with opposed spins and no net moment, has a gap that is 0.10 eV wider."]}, "run_times": {"this_property": ["Our DFT code, r²SCAN+U single point with Bader charges (18 atoms, 196 k-points, spin-polarised): 28 s on 16 vCPUs (Intel Xeon)."]}}